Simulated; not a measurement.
{"formula": "TlCeO(PO4)", "space_group": "C2/c", "property": "spin–orbit splittings at the band edges", "method": {"name": "r²SCAN with spin–orbit coupling", "program": "dft", "known_error": "In our tests on 11 semiconductors with no atom heavier than tellurium, r²SCAN's split-off energies were typically 5% under the measured ones (in Carrier and Wei, arXiv:cond-mat/0403409), while its gaps are usually too narrow, and its spin splittings have had only one test against measurement (Sakano et al., arXiv:1205.3005)."}, "notes": ["The bands, and so the gap, were made self-consistent with spin–orbit coupling, with no atom moved.", "The crystal has an inversion, which with time reversal keeps every level twofold, so no band's spins are split.", "Coordinates of k are in the reciprocal axes of the conventional cell.", "The remaining notes are on the crystal's structure and ground state.", "The gap in r²SCAN is typically 20 to 30% too narrow, by our tests.", "With spin–orbit coupling a gap in r²SCAN is usually too narrow, so it needn't be nearer the real one than the gap without."], "values": {"r²SCAN_gap_without_the_coupling_eV": 1.71, "r²SCAN_gap_with_the_coupling_eV": 1.59, "valence_top_at": "Γ", "conduction_bottom_at": "zone-boundary point k = (0, 1, 0)", "valence_spin_splitting_meV": 0, "valence_spin_splitting_coefficient_α_eV_Å": 0, "conduction_spin_splitting_meV": 0, "conduction_spin_splitting_coefficient_α_eV_Å": 0}, "structure": {"cell": {"a": 7.315, "b": 9.84, "c": 7.941, "beta": 115.78}, "sites": [["Tl", "4e", 0, 0.3341, 0.25], ["Ce", "4a", 0, 0, 0], ["P", "4e", 0, 0.6893, 0.25], ["O", "4e", 0, 0.0686, 0.25], ["O", "8f", 0.0763, 0.2189, 0.6344], ["O", "8f", 0.1746, 0.4024, 0.8824]], "relaxed_in": "r²SCAN", "starting_structure": "a calculated one from the Alexandria database"}, "ground_state": {"method": "r²SCAN", "program": "dft", "energy_above_hull_meV_per_atom": 52, "magnetic_order": "none"}, "notes_on_the_results": {"notes": ["Without the coupling, neither edge is a threefold level that lies clear of the other bands, so no split-off energy is given."]}, "run_times": {"this_property": ["r²SCAN+SOC single point with band energies (16 atoms, 45 k-points, with a search for the band edges over many further k-points): 17 s on 16 vCPUs (Intel Xeon)."]}}